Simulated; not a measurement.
{"formula": "Hg3SnTe2Cl6", "space_group": "C2/m", "property": "Bader charges", "method": {"name": "r²SCAN+rVV10, with Bader's analysis of the density", "program": "our DFT code", "known_error": "In our tests on over 100 crystals, our DFT code's and VASP's mean charges of an element differed by 0.01 e in the median, and by about 0.3 e at most, in perchlorates, where our DFT code's match a calculation with all the electrons."}, "notes": ["A Bader charge is not an oxidation state: in a salt it's usually smaller, and in an alloy it also counts how the atoms share the space.", "Our own script averages the atoms' charges, and gives any maximum of the density on a bond between two like atoms of a non-metal or metalloid to those atoms.", "The values leave out spin–orbit coupling.", "The remaining notes are on the crystal's structure and ground state.", "The gap of a halide in r²SCAN+rVV10 is typically 25 to 35% too narrow, by our tests."], "structure": {"cell": {"a": 16.414, "b": 7.616, "c": 6.308, "beta": 117.09}, "sites": [["Hg", "2a", 0, 0, 0], ["Hg", "4e", 0.25, 0.25, 0], ["Sn", "2d", 0, 0.5, 0.5], ["Te", "4i", 0.1857, 0, 0.1879], ["Cl", "4i", 0.4079, 0, 0.0651], ["Cl", "8j", 0.0956, 0.2677, 0.4629]], "relaxed_in": "r²SCAN+rVV10", "starting_structure": "a calculated one from the Alexandria database"}, "values": {"mean_charges_e": {"Hg": 0.38, "Sn": 2.13, "Te": 0.18, "Cl": -0.61}, "mean_basin_volumes_Å3": {"Hg": 28.2, "Sn": 12.4, "Te": 35.8, "Cl": 29.9}}, "ground_state": {"method": "r²SCAN+rVV10", "program": "our DFT code", "energy_above_hull_meV_per_atom": 0, "magnetic_order": "none"}, "run_times": {"this_property": ["Our DFT code, r²SCAN+rVV10 single point with Bader charges (12 atoms, 120 k-points): 18 s on 16 vCPUs (Intel Xeon)."]}}